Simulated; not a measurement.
{"formula": "Na3LiCe2S6", "space_group": "C2/m", "property": "relaxed structure and formation energy", "method": {"name": "r²SCAN", "program": "dft", "known_error": "On compounds other than oxides and halides in our tests, it missed measured formation enthalpies by 0.06 eV per atom and volumes by 1.6% on average. Its competing phases and elements may have used any of our builds. Put on one zero, their energies agreed within 0.13 meV per atom in nine of ten, but about one magnetic run in fifty ended in another state."}, "notes": ["A learned potential took the relaxation's first steps, and DFT finished it. No distortion of lower symmetry was looked for, except any that an order of spins or orbitals brings, so the crystal may be unstable against one.", "The hull is built from a list of measured and predicted phases of these elements, in the same method. Most of those were relaxed by a learned potential and then loosely by DFT, which in a few left the potential's cell as it was.", "A label such as Na1 counts that element's sites, in the structure's order.", "The formation energy is relative to bcc Na, bcc Li, fcc Ce and orthorhombic S₈.", "Our list of phases has no other structure of this formula, so none was compared.", "r²SCAN leaves the 4f electron of trivalent Ce at the Fermi level, which can make an insulator a metal. A partly filled 4f shell has several states in r²SCAN, and a calculation can end in one that is up to 0.1 eV per atom above the lowest.", "The gap in r²SCAN is typically 20 to 30% too narrow, by our tests."], "caution": "Some of these results are doubtful; see the notes after them.", "structure": {"cell": {"a": 6.946, "b": 12.021, "c": 6.938, "beta": 109.46}, "sites": [["Na", "2a", 0, 0, 0], ["Na", "4g", 0, 0.3383, 0], ["Li", "2d", 0, 0.5, 0.5], ["Ce", "4h", 0, 0.1671, 0.5], ["S", "4i", 0.2331, 0, 0.7284], ["S", "8j", 0.2477, 0.3284, 0.7278]], "relaxed_in": "r²SCAN", "before_relaxation": {"source": "a calculated one from the Alexandria database", "space_group": "C2/m", "cell": {"a": 6.97, "b": 12.062, "c": 6.97, "beta": 109.47}, "sites": [["Na", "2a", 0, 0, 0], ["Na", "4g", 0, 0.3378, 0], ["Li", "2d", 0, 0.5, 0.5], ["Ce", "4h", 0, 0.167, 0.5], ["S", "4i", 0.2328, 0, 0.7269], ["S", "8j", 0.2467, 0.3287, 0.7254]]}}, "values": {"formation_energy_eV_per_atom": -1.786, "energy_above_hull_meV_per_atom": 8, "cohesive_energy_eV_per_atom": 4.33, "band_gap_eV": 1.51, "gap_is_direct": false, "least_direct_gap_eV": 1.53, "density_g_per_cm3": 3.33, "volume_Å3_per_atom": 22.76, "magnetic_order": "none", "dimensions_of_bonding": 3, "is_polar": false, "nearest_neighbours_Å": {"Ce–S": 2.72, "Li–S": 2.81, "Na–S": 2.86}, "neighbours": {"Na1": "6 S (2 at 2.86 and 4 at 2.95 Å) [NaS₆ octahedron, angles 86 to 94°]", "Na2": "6 S (4 at 2.91 and 2 at 2.95 Å) [NaS₆ octahedron, angles 85 to 96°]", "Li": "6 S at 2.81 Å [LiS₆ octahedron, angles 86 to 94°]", "Ce": "6 S (4 at 2.72 and 2 at 2.73 Å) [CeS₆ octahedron, angles 85 to 93°]", "S1": "2 Ce at 2.73 Å, 1 Li at 2.81 Å and 3 Na (1 at 2.86 and 2 at 2.91 Å)", "S2": "2 Ce at 2.72 Å, 1 Li at 2.81 Å and 3 Na (1 at 2.91 and 2 at 2.95 Å)"}, "shortest_distances_of_other_pairs_Å": {"Na–Na": 3.89, "Na–Li": 3.98}, "lowest_mixture_of_other_formulas": [{"formula": "Na2CeS3", "space_group": "C2/m", "share_of_atoms": 0.75, "formation_energy_eV_per_atom": -1.796, "structure_is_by_analogy": true}, {"formula": "Li2S", "space_group": "Fm-3m", "share_of_atoms": 0.125, "formation_energy_eV_per_atom": -1.511, "structure_is_from": "the Materials Project"}, {"formula": "Ce3S5", "space_group": "Pnma", "share_of_atoms": 0.083, "formation_energy_eV_per_atom": -2.314, "structure_is_by_analogy": true}, {"formula": "CeS3", "space_group": "P2_1/m", "share_of_atoms": 0.042, "formation_energy_eV_per_atom": -1.567, "structure_is_by_analogy": true}], "energy_above_that_mixture_meV_per_atom": 8}, "notes_on_the_results": {"notes": ["Through its 6 S, each Na shares edges with 6 Na, 2 Li and 4 Ce, and corners with 2 Li and 4 Ce. Through its 6 S, Li shares edges with 6 Na and 6 Ce, and corners with 6 Na. Through its 6 S, Ce shares edges with 6 Na, 3 Li and 3 Ce, and corners with 6 Na.", "No moments survive from a start with parallel spins.", "The band gap is indirect, from a point near k = (0.59, 0.58, −0.35) to the zone-boundary point k = (0, 0, 0.5). The least direct gap lies at a point near k = (0.37, 0.38, 0.37). Here k is in the reciprocal axes of the conventional cell.", "Its Ce comes out tetravalent, with no moment, which is doubtful in a compound without N, O, F or Cl: in our tests Ce was trivalent in all 30 such compounds that had a gap and a measured structure, though most of their formulas ask for that. So the real crystal, if it exists, may have moments on Ce, and then a narrower gap or none, whatever the method's usual error."]}, "run_times": {"relaxation_and_ground_state": ["The learned potential PET-MAD, first guess at the structure, which DFT may not use (12 atoms): 24 s on 4 vCPUs (AMD EPYC).", "r²SCAN single point (12 atoms, 32 k-points, spin-polarised): 17 s on 4 vCPUs (Intel Xeon).", "r²SCAN relaxation (12 atoms, 32 k-points, 5 steps): 17 s on 4 vCPUs (Intel Xeon).", "r²SCAN relaxation (12 atoms, 135 k-points, 2 steps): 6 s on 16 vCPUs (AMD EPYC).", "r²SCAN single point with band energies (12 atoms, 36 k-points, bands at 66 k-points): 10 s on 16 vCPUs (AMD EPYC).", "r²SCAN single point with band energies, 3 runs (12 atoms, 36 k-points): from 15 s (bands at 15 k-points) to 25 s (bands at 57 k-points) on 4 vCPUs (Intel Xeon), summing to 58 s.", "Together these used 12 vCPU-minutes."]}}